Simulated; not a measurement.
{"material": "amorphous Sc₀.₇Hf₀.₃O₁.₆₅ on GaN", "family": "amorphous insulators on GaN and silicon carbide", "design": {"channel": "GaN", "host": "Sc", "guest": "Hf", "share": 0.3, "nitrogen": 0}, "what": "band alignment of amorphous Sc₀.₇Hf₀.₃O₁.₆₅ on GaN(0001)", "method": "The line-up is the mean of 10 stacks in r²SCAN, and the insulator's edges are the median of 6 vibrating cells in dielectric-dependent PBE0. All were quenched with the learned potential PET-MAD. The channel's edges are HSE06's, with spin–orbit coupling. The code is our DFT code, but for the channel's lattice and spin–orbit shift and the permittivity, which are VASP's. The interfaces are abrupt, with no interlayer. A stack has a gap if r²SCAN gives it over 0.3 eV at its one k-point. The others are averaged in, and the barriers are unsound if they are the majority. VASP is version 6.6.1, in our patched build r9 for the channel, and our patched build r10 for the permittivity. Stacks and cells of the glass are tested by their structures, with limits of our own, and those that fail are left out of the means. A stack fails if no chain of bonds leads through its insulator, if it holds a molecule of N₂, or if it partly crystallised. A cell of the glass fails for either of the last two reasons, and also counts as partly crystallised if neighbouring cations' bond-order vectors q₆ overlap by over 0.5 on average. One with a bond between two anions is also run in r²SCAN on 2×2×2 k-points, and fails unless it has a gap of at least 0.5 eV there. Any that fail several tests are counted under only one. The method's own check against measurements was made without these tests. PET-MAD gives forces in two ways, as the gradient of its energy and by a quicker direct prediction, which needn't agree with it. The glass alone was quenched with the gradient. The stacks, and the glasses in the method's own check against measurements, were quenched with the direct forces. On average, the middles of the stacks' films are 92% as dense as the glass. The optical permittivity is from r²SCAN in VASP.", "check_against_measurements": {"summary": "Barriers for holes were compared with 18 photoemission values from three groups, mostly of simple oxides on GaN. A change of insulator within one group's values was 0.63 eV off, against 1.03 eV for predicting no change, but among the metal oxides alone it was hardly better than predicting no change. Barriers for electrons failed the same check (1.6 eV off, no better than no change), and oxynitrides, the interface's own dipole and the other properties are unchecked.", "properties": {"barrier for holes": {"bar": "missed, with an error in a change of 0.63 eV, where 0.5 was allowed and predicting no change gives 1.03", "least_change_taken_as_resolved": "0.65 eV"}}, "failed": {"barrier for electrons": "an error in a change of 1.63 eV, against a bar of 0.50 and 1.60 for predicting no change"}}, "known_limit": "Against 12 measured cases on GaN and SiC, ten of this method's conduction edges were within about 0.8 eV, as often high as low. MgO's was about 3 eV too low, and that of an oxide of Al and Ti 1.5 eV too high. So a change in the barrier for electrons between insulators was no better than predicting none.", "caveats": ["By our own rule, a cell is partly crystallised if its cations' strongest Bragg peak is over half a perfect crystal's. Glassy ones have 0.15 to 0.4 of it, and some lie between.", "The hybrid's gaps of these glasses can miss those of real films by about 2 eV either way. Silica's is 9.9 eV against a measured 8.9 (Afanas'ev and Stesmans, 2000), and MgO's barriers on GaN are 2.3 eV for holes and 0.1 for electrons, against a measured 1.2 and 2.8 (Supardan and colleagues, 2019)."], "percent_of_stacks_with_a_gap": 100.0, "channel_gap_ev": 3.154, "values": {"electron_barrier_ev": 1.625, "hole_barrier_ev": 1.134, "insulator_gap_ev": 5.914, "density_g_cm3": 5.59, "optical_permittivity": 4.189}, "standard_errors_of_sampling": {"electron_barrier_ev": 0.096, "hole_barrier_ev": 0.126, "insulator_gap_ev": 0.124, "density_g_cm3": 0.068, "optical_permittivity": 0.051}, "tests_of_the_structures": {"stacks": {"calculated": 10, "passed": 10}, "cells_of_the_glass": {"calculated": 6, "passed": 6}}, "definitions": "The barrier for holes is the channel's valence edge less the insulator's, and that for electrons is the insulator's conduction edge less the channel's. By our own rule, the glass's valence edge passes over one filled level for every 20 anions, which in oxides usually puts it 0.2 to 0.7 eV under the highest, and with nitrogen can put it further. Its conduction edge passes over up to as many empty levels that are spread over fewer than ten atoms.", "run_times": ["r²SCAN and HSE06 on the channel's crystal in our DFT code (4 atoms): 11 s on 16 vCPUs (Intel Xeon).", "melt and quench of the insulator on the channel with PET-MAD, 10 runs (283 atoms): 889 to 1,781 s each on 16 vCPUs (AMD EPYC, Intel Xeon).", "r²SCAN relaxation of the stack in our DFT code, 10 runs (373 atoms): 397 to 949 s each on 16 vCPUs (AMD EPYC, Intel Xeon).", "melt, quench and vibrations of the glass with PET-MAD, on its energy's gradient, 6 runs (106 atoms): 1,701 to 3,241 s each on 4 vCPUs (AMD EPYC, Intel Xeon).", "r²SCAN relaxation of the glass in our DFT code, 6 runs (106 atoms): 97 to 909 s each on 16 vCPUs (AMD EPYC, Intel Xeon).", "levels of the glass in our DFT code, once with HSE06 and twice with dielectric-dependent PBE0, 6 runs (106 atoms): 314 to 906 s each on 16 vCPUs (AMD EPYC, Intel Xeon)."]}